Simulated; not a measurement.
{"formula": "Ti5GaSn2", "space_group": "I4/mcm", "property": "relaxed structure and formation energy", "method": {"name": "r²SCAN", "program": "dft", "known_error": "On alloys and other crystals with few anions or none in our tests, it missed measured formation enthalpies by 0.05 eV per atom and volumes by 1.5% on average. Its competing phases and elements may have used any of our builds. Put on one zero, their energies agreed within 0.13 meV per atom in nine of ten, but about one magnetic run in fifty ended in another state."}, "notes": ["A learned potential took the relaxation's first steps, and DFT finished it. No distortion of lower symmetry was looked for, except any that an order of spins or orbitals brings, so the crystal may be unstable against one.", "The values with spin–orbit coupling rest on a further run, with no atom moved and the spins started along c. All the others leave it out.", "The hull is built from a list of measured and predicted phases of these elements, in the same method. Most of those were relaxed by a learned potential and then loosely by DFT, which in a few left the potential's cell as it was.", "In our tests the cohesive energies of 22 transition metals missed by 0.4 eV per atom on average, and a compound carries its elements' errors in proportion.", "The states at the Fermi level are averaged over about 0.1 eV.", "A label such as Ti1 counts that element's sites, in the structure's order.", "The formation energy is relative to ω-Ti (lower in r²SCAN than its usual form), α-Ga and grey Sn.", "Our list of phases has no other structure of this formula, so none was compared.", "r²SCAN puts grey tin, the reference for Sn, about 0.1 eV per atom too far below white tin, the metal (against the real difference in Mehl et al., arXiv:2010.07168). So a metal's formation energy can be about 0.1 eV too high for each Sn atom, as our fit to measured intermetallics also finds, with a wide scatter. That changes its energy above the hull only where elemental Sn is a competing phase.", "r²SCAN can give a metal moments that are too large, or that the real one lacks, and can choose the wrong order."], "caution": "Some of these results are doubtful; see the notes after them.", "structure": {"cell": {"a": 10.571, "c": 5.12}, "sites": [["Ti", "4b", 0, 0.5, 0.25], ["Ti", "16k", 0.0735, 0.2162, 0], ["Ga", "4a", 0, 0, 0.25], ["Sn", "8h", 0.165, 0.665, 0]], "relaxed_in": "r²SCAN", "before_relaxation": {"source": "a guess, made by putting other elements into another crystal's structure, and relaxing or resizing it with learned potentials", "space_group": "I4/mcm", "cell": {"a": 10.523, "c": 5.149}, "sites": [["Ti", "4b", 0, 0.5, 0.25], ["Ti", "16k", 0.0744, 0.2163, 0], ["Ga", "4a", 0, 0, 0.25], ["Sn", "8h", 0.1649, 0.6649, 0]]}}, "values": {"formation_energy_eV_per_atom": -0.459, "energy_above_hull_meV_per_atom": 0, "cohesive_energy_eV_per_atom": 4.56, "band_gap_eV": 0.0, "states_at_fermi_level_per_eV_per_atom": 0.91, "unenhanced_sommerfeld_coefficient_mJ_per_K2_per_mol_of_atoms": 2.14, "density_g_per_cm3": 6.34, "volume_Å3_per_atom": 17.88, "magnetic_order": "antiferromagnetic", "kind_of_order_is_decided_in_this_method": false, "net_moment_μB_per_formula_unit": 0.0, "formation_energy_with_spin_orbit_eV_per_atom": -0.46, "band_gap_with_spin_orbit_eV": 0.0, "states_at_fermi_level_with_spin_orbit_per_eV_per_atom": 0.91, "dimensions_of_bonding": 3, "is_polar": false, "nearest_neighbours_Å": {"Ga–Ga": 2.56, "Ti–Ti": 2.56, "Ti–Ga": 2.73, "Ti–Sn": 2.78}, "neighbours": {"Ti1": "10 Ti (2 at 2.56 and 8 at 3.35 Å) and 4 Sn at 2.78 Å", "Ti2": "2 Ga at 2.73 Å, 4 Sn (2 at 2.82 and 2 at 3.01 Å) and 9 Ti at 2.99 to 3.41 Å", "Ga": "2 Ga at 2.56 Å and 8 Ti at 2.73 Å", "Sn": "10 Ti (2 at 2.78, 4 at 2.82 and 4 at 3.01 Å)"}, "shortest_distances_of_other_pairs_Å": {"Sn–Sn": 3.61}, "lowest_mixture_of_other_formulas": [{"formula": "Ti5GaSn3", "space_group": "P6_3/mcm", "share_of_atoms": 0.529, "formation_energy_eV_per_atom": -0.492, "structure_is_by_analogy": true}, {"formula": "Ti3Sn", "space_group": "Pm-3n", "share_of_atoms": 0.294, "formation_energy_eV_per_atom": -0.344, "structure_is_by_analogy": true}, {"formula": "Ti5Ga3", "space_group": "I4/mcm", "share_of_atoms": 0.176, "formation_energy_eV_per_atom": -0.507, "structure_is_from": "the Materials Project"}], "energy_above_that_mixture_meV_per_atom": -8}, "notes_on_the_results": {"notes": ["The relaxed crystal is itself among the listed phases, one built by analogy with a form of Nb₅GaSn₂.", "The magnetic order is undecided, since the lowest states are too close to rank with confidence."]}, "run_times": {"relaxation_and_ground_state": ["The learned potential PET-MAD, first guess at the structure, which DFT may not use (16 atoms): 10 s on 4 vCPUs (AMD EPYC).", "r²SCAN single point, 6 runs (16 atoms): from 9 s (160 k-points, light settings) to 55 s (160 k-points, spin-polarised, light settings) on 4 vCPUs (AMD EPYC), summing to 2.8 min.", "r²SCAN single point, 65 runs (spin-polarised): from 15 s (32 atoms, 80 k-points, light settings) to 97 s (16 atoms, 160 k-points, light settings) on 16 vCPUs (AMD EPYC), summing to 46 min.", "r²SCAN relaxation, 5 runs (spin-polarised): from 26 s (16 atoms, 160 k-points, 5 steps) to 55 s (16 atoms, 160 k-points, 4 steps) on 16 vCPUs (AMD EPYC), summing to 3.4 min.", "r²SCAN single point, 10 runs (16 atoms, 160 k-points, spin-polarised, light settings): 70 s to 5.3 min each on 16 vCPUs (AMD EPYC), summing to 30 min.", "r²SCAN single point with band energies (32 atoms, 160 k-points, bands at 72 k-points, spin-polarised): 87 s on 16 vCPUs (AMD EPYC).", "r²SCAN single point with density of states (32 atoms, 32 k-points, 256-point k-mesh for the density of states, spin-polarised): 36 s on 16 vCPUs (AMD EPYC).", "r²SCAN+SOC single point with density of states (32 atoms, 32 k-points, 256-point k-mesh for the density of states): 2.5 min on 16 vCPUs (AMD EPYC).", "Together these used 23 vCPU-hours."]}}